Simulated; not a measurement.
{"formula": "YMnInSe3", "space_group": "P2_1/m", "property": "refractive index and optical absorption", "method": {"name": "r²SCAN+rVV10 by independent particles, moved to HSE06's gap, without excitons, local fields, phonons or spin–orbit coupling", "program": "dft", "known_error": "We have no test on magnets, and in our tests on 54 other crystals with direct gaps over 1.2 eV, it missed the refractive index measured below the gap by 3% on average."}, "notes": ["In a magnet one shift for all transitions is crude, and those within an ion's own shell, which colour many such crystals, are missing.", "Spin–orbit coupling, which is left out, may change the gap and this spectrum.", "The onsets share the error of HSE06's gap. In our tests on eight chalcogenides of divalent manganese, HSE06 missed the measured gap by 0.3 eV on average, and was about 1 eV too narrow in the one oxide.", "Coordinates of k are in the reciprocal axes of the conventional cell.", "The remaining notes are on the crystal's structure and ground state.", "Without a U, the gap in r²SCAN+rVV10 of a compound with moments on an open d shell can be several times too narrow.", "r²SCAN+rVV10 can choose the wrong magnetic order, or give one to a crystal that really has none."], "values": {"refractive_index_at_long_wavelengths": 2.7, "electronic_permittivity": 7.28, "refractive_index_at_589_nm": 3.05, "refractive_index_at_589_nm_by_polarisation": {"nearly perpendicular to the ab plane": 3.0, "along b": 3.06, "at 5° from a": 3.08}, "birefringence_at_long_wavelengths": 0.066, "birefringence_at_589_nm": 0.085, "abbe_number": null, "onset_of_direct_absorption_at_1_per_μm_eV": 2.27, "onset_above_band_gap_eV": 0.61, "onset_of_direct_absorption_at_10_per_μm_eV": 2.78, "direct_absorption_at_589_nm_per_μm": 0, "efficiency_of_an_ideal_solar_cell_0.5_μm_thick_by_direct_absorption_percent": 11.4}, "structure": {"cell": {"a": 7.927, "b": 4.084, "c": 10.723, "beta": 107.77}, "sites": [["Y", "2e", 0.1992, 0.25, 0.1351], ["Mn", "2e", 0.5565, 0.25, 0.6052], ["In", "2e", 0.7919, 0.25, 0.2956], ["Se", "2e", 0.0561, 0.25, 0.8615], ["Se", "2e", 0.2684, 0.25, 0.425], ["Se", "2e", 0.5427, 0.25, 0.8348]], "relaxed_in": "r²SCAN+rVV10", "starting_structure": "a calculated one from the Open Quantum Materials Database"}, "ground_state": {"method": "r²SCAN+rVV10", "program": "dft", "energy_above_hull_meV_per_atom": 70, "magnetic_order": "antiferromagnetic"}, "notes_on_the_results": {"notes": ["Every transition is moved up by 0.47 eV, which makes the least direct gap 2.21 eV, as in HSE06. The band gap in HSE06 is 1.66 eV, and without phonons nothing is absorbed between the two.", "The transition across r²SCAN+rVV10's least direct gap, at the zone-boundary point k = (0.5, 0, −0.5), is weak: its Kane energy 2|p|²/m is 0.65 eV, as a mean over polarisations. The first transition at that point whose mean Kane energy is 1 eV or more lies 0.94 eV higher.", "Some polarisation reaches 1 per μm at 2.22 eV, and at 2.48 eV all of them do, a spread of 0.26 eV. The first polarisation lies at 20° from a and the last at 35° from c, 88° apart.", "Up to 9 eV, the mean ε₂, smoothed by 0.1 eV, has a peak of 11 at 4.2 eV.", "The mean index rises by 0.4309 from 656 to 486 nm, for an Abbe number of 4.8, which doesn't count, since the crystal absorbs at or near those wavelengths.", "Sunlight (AM1.5G) offers 23.7 mA/cm² above the band gap of 1.66 eV, of which a film 500 nm thick on a mirror, with no reflection at its front, absorbs 9.3 by direct transitions. With only the radiative loss of a perfect absorber with that gap, a film's efficiency would be 11.4%. With so indirect a gap a real film also absorbs with a phonon's help, as silicon does, and could be far more efficient."]}, "run_times": {"this_property": ["HSE06 single point with band energies (12 atoms, 30 k-points, bands at 8 k-points, spin-polarised): 1.9 min on 16 vCPUs (Intel Xeon).", "PBEsol+U single point (12 atoms, 12 k-points, spin-polarised): 11 s on 4 vCPUs (Intel Xeon).", "HSE06 single point (12 atoms, 30 k-points, spin-polarised): 38 s on 16 vCPUs (AMD EPYC).", "r²SCAN+rVV10 single point with independent-particle optics (12 atoms, 120 k-points, 60-point k-mesh for the optics, 167 bands, k·p interpolation between the k-points, spin-polarised): 75 s on 16 vCPUs (AMD EPYC).", "r²SCAN+rVV10 single point with independent-particle optics (12 atoms, 120 k-points, 1 k-point for the optics, 43 empty bands, spin-polarised): 75 s on 16 vCPUs (AMD EPYC).", "Together these used 82 vCPU-minutes."]}}